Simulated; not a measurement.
{"material": "amorphous SiO₂/largely crystalline HfO₂ with an oxide layer of 50% Ga and 50% Sn", "family": "dipole layers between amorphous silica and largely crystalline hafnia", "design": {"dopant": "Sn", "codopant": "Ga", "share": 50}, "added_cations_1e14_per_cm2": {"Ga": 3.63, "Sn": 3.63}, "method": "Learned potentials made this structure. NEP89 quenched the two films, and PET-MAD relaxed them, and then, with every mass set to 25 u, melted the middle of the stack at 5000 K, held it at 3200 K for 4.5 ps, cooled it to 1400 K in 9 ps and then to 100 K, and relaxed it. r²SCAN at 500 eV (PAW, Γ point, dipole correction) then relaxed it for up to 12 steps, towards 0.12 eV/Å. Atoms tagged 0 stayed where the potentials put them, and those tagged 2 moved as one body. The undoped stacks' and crystalline oxides' values were calculated beforehand in the DFT code, with the same PAW files. A threshold shift is the vacuum step of a blank, which is the same stack with a layer of HfO₂, less this stack's.", "check_against_measurements": "This method missed its check: for six elements, differences between mean shifts were 0.32 V off, where 0.25 was allowed and predicting no change gives 0.44. That supports a large change's direction, and not its size. The other quantities are unchecked. No measured shift was compared for Ga. No measured shift was compared for Sn.", "limits": "There is no silicon channel, gate metal or fixed charge, and the layer was put at the interface by hand. The potentials have no explicit long-range electrostatics. PET-MAD's energies favour large dipoles more than r²SCAN's do, so it probably exaggerates differences between layers. The slab's free faces can set its gap. The melt's height is fixed by an assumed volume for each oxide, which the added thickness mostly repeats.", "note": "This is one small glass. Its step scatters from glass to glass by 0.6 to 1.2 V, depending on the layer, so only the mean of many is a prediction. A state's shares are as the DFT code divides it among the atoms, and another division would give other shares.", "zero_of_the_shifts": "The blank only adds HfO₂ to HfO₂, which should shift nothing, yet its vacuum step lies 0.26 ± 0.05 V from that of the stack with no layer, for an unknown cause. So the zero of these shifts is unsure by about that much, and those from the blank were mostly more negative than the measured ones.", "threshold_shift_of_all_cells_V": {"mean": 0.035, "standard_error": 0.071, "cells": 122, "mean_from_the_stack_with_no_layer": 0.296}, "r2SCAN": {"vacuum_step_hafnia_less_silica_eV": -2.046, "slab_gap_eV": 3.62, "highest_filled_state_shares": {"O": 0.96, "Si": 0.02, "Hf": 0.01, "Ga": 0.01, "Sn": 0.01}, "lowest_empty_state_shares": {"O": 0.59, "Si": 0.03, "Hf": 0.03, "Ga": 0.05, "Sn": 0.31}, "threshold_shift_V": 1.039, "largest_force_left_eV_per_angstrom": 0.08, "dopants": {"Ga": {"effective_coordination_number": 3.89, "oxygen_bond_angstrom": 1.86, "share_of_its_oxygens_on_Si": 0.38, "share_of_its_oxygens_on_Hf": 0.5}, "Sn": {"effective_coordination_number": 4.59, "oxygen_bond_angstrom": 1.999, "share_of_its_oxygens_on_Si": 0.56, "share_of_its_oxygens_on_Hf": 0.38}}, "Si_O_Si_bridges": 40, "oxygens_on_one_Si": 16, "O_O_bonds": 0}, "structure_from_the_learned_potentials": {"cell_angstrom": [10.5, 10.5, 29.0], "elements": "O Si O Si O O O O O O Si O Si O O O O Si O Si O O O Si O O Si O O O O Si Si Si O O Si O Si O O O O O O O Si Si Si O Si O Si Si O Si O O O O Si O Si Si O O O O O O Si O O Hf O O Hf Hf Hf Hf O Hf O O Hf O Hf Hf Hf Hf O Hf O O O Hf O O Hf Hf O O O O O O O O O O O Hf Hf O O O O O Hf O Hf Hf O Hf Hf O O O Hf O O O O O O O Hf O O O O O O O O O Ga Ga O Sn O O Sn O O O Sn O O Ga O Sn O O Ga O", "tags": "0111001110100100101001000110011000001110001100011101000001111011111110112112122221121222211112211221122221221212112122212112111222211211111212111111111111111111111111", "positions_angstrom": [[3.092, 1.121, 7.599], [0.977, 9.106, 12.644], [5.448, 5.746, 9.676], [5.895, 8.581, 10.903], [2.183, 6.984, 5.808], [3.866, 6.94, 7.849], [2.104, 2.041, 9.759], [9.87, 8.554, 9.422], [3.53, 0.944, 11.94], [9.058, 6.115, 8.517], [4.976, 0.444, 12.647], [5.565, 9.463, 7.441], [1.804, 0.98, 8.565], [10.436, 6.125, 10.574], [3.583, 2.873, 5.785], [0.832, 9.074, 6.447], [9.581, 0.87, 9.664], [8.568, 6.41, 7.007], [1.462, 10.135, 9.448], [7.041, 9.083, 8.003], [3.903, 4.361, 8.082], [9.478, 4.785, 12.585], [1.005, 6.893, 8.12], [4.42, 4.039, 6.568], [9.868, 6.897, 6.118], [6.625, 7.286, 11.594], [9.729, 2.465, 16.305], [9.535, 0.22, 5.439], [8.294, 2.97, 8.068], [3.124, 3.582, 11.586], [4.353, 8.092, 10.812], [8.001, 0.454, 5.971], [0.483, 0.132, 6.173], [3.167, 1.306, 5.994], [6.786, 10.088, 5.233], [8.024, 4.979, 6.384], [3.141, 7.148, 11.371], [7.879, 5.171, 10.584], [9.436, 4.878, 10.998], [7.524, 7.674, 7.249], [7.779, 2.079, 5.793], [0.487, 0.898, 7.62], [6.794, 8.869, 9.574], [0.249, 8.025, 13.616], [7.997, 10.326, 7.5], [5.934, 3.531, 6.775], [3.774, 6.914, 6.204], [8.851, 2.354, 9.524], [3.323, 2.188, 10.826], [3.404, 6.236, 12.697], [7.532, 3.424, 6.717], [5.871, 4.719, 12.07], [3.947, 5.738, 8.955], [5.308, 9.598, 5.844], [4.627, 8.132, 5.493], [0.841, 7.464, 6.596], [4.285, 0.281, 5.427], [7.611, 2.121, 10.503], [5.869, 9.976, 11.69], [10.45, 9.84, 11.623], [10.423, 10.001, 10.009], [4.343, 5.45, 5.74], [10.27, 6.97, 9.205], [6.444, 5.79, 10.98], [9.818, 3.515, 10.167], [1.43, 5.53, 14.545], [4.762, 2.287, 10.086], [2.87, 6.108, 10.117], [7.697, 10.05, 18.08], [1.712, 0.873, 5.362], [10.061, 7.854, 15.057], [8.452, 1.457, 16.277], [3.699, 3.088, 21.76], [6.414, 8.229, 18.433], [3.609, 4.923, 16.15], [8.9, 8.334, 23.714], [4.398, 9.868, 15.905], [10.196, 3.083, 23.343], [2.285, 8.336, 22.242], [4.948, 3.084, 23.344], [6.42, 10.084, 21.952], [4.013, 2.938, 16.373], [9.045, 9.07, 15.313], [8.949, 6.583, 21.757], [3.802, 10.022, 19.613], [8.899, 1.336, 23.714], [10.196, 6.583, 23.342], [10.198, 10.083, 23.343], [7.533, 1.334, 22.239], [9.12, 10.071, 19.662], [1.981, 8.221, 11.724], [3.68, 2.984, 19.63], [2.358, 6.957, 18.041], [8.948, 10.082, 21.757], [3.65, 8.337, 23.718], [6.637, 4.852, 18.13], [4.762, 10.154, 14.017], [3.65, 4.84, 23.718], [2.284, 4.837, 22.243], [3.631, 6.733, 19.64], [1.035, 3.164, 13.488], [0.84, 4.834, 23.765], [3.65, 1.337, 23.717], [8.9, 4.835, 23.715], [1.171, 6.586, 21.954], [2.492, 8.378, 20.177], [8.95, 3.084, 21.756], [6.093, 8.333, 23.762], [10.229, 2.734, 17.85], [6.422, 3.083, 21.954], [10.3, 10.176, 17.829], [4.948, 10.083, 23.344], [1.178, 1.23, 18.281], [4.979, 8.399, 19.905], [6.092, 1.333, 23.765], [5.338, 6.369, 18.593], [1.171, 3.084, 21.955], [1.171, 10.086, 21.954], [7.534, 4.834, 22.239], [2.314, 9.965, 18.156], [2.283, 1.335, 22.243], [9.172, 6.48, 19.679], [5.002, 1.311, 19.628], [7.533, 8.334, 22.239], [6.477, 1.334, 18.238], [2.935, 4.834, 20.074], [10.35, 1.276, 19.845], [3.699, 10.085, 21.759], [4.947, 6.583, 23.343], [6.42, 6.583, 21.952], [3.7, 6.587, 21.758], [7.679, 4.886, 20.084], [5.832, 1.786, 12.929], [0.842, 8.334, 23.766], [10.294, 8.164, 19.343], [2.466, 1.321, 20.058], [9.163, 3.101, 19.625], [9.47, 3.8, 15.517], [5.529, 1.598, 16.515], [0.842, 1.333, 23.767], [7.803, 1.217, 20.079], [6.092, 4.833, 23.765], [7.791, 8.362, 20.088], [3.107, 0.93, 15.87], [3.451, 2.941, 14.384], [6.729, 5.097, 16.222], [10.288, 4.601, 14.155], [8.904, 10.25, 16.586], [6.425, 8.13, 16.374], [2.703, 4.459, 13.274], [7.967, 6.651, 18.02], [0.558, 1.559, 15.907], [2.487, 6.531, 16.042], [1.594, 10.23, 13.629], [7.633, 3.04, 18.275], [5.045, 3.566, 18.253], [6.114, 2.911, 11.373], [10.209, 4.833, 19.58], [3.419, 8.223, 15.711], [7.513, 6.703, 15.956], [5.114, 9.874, 17.904], [1.872, 1.515, 14.345], [2.644, 2.656, 17.876], [9.117, 6.52, 15.057], [1.156, 8.456, 18.101], [0.688, 7.73, 16.282]]}, "structure_after_r2SCAN": {"cell_angstrom": [10.5, 10.5, 29.0], "elements": "O Si O Si O O O O O O Si O Si O O O O Si O Si O O O Si O O Si O O O O Si Si Si O O Si O Si O O O O O O O Si Si Si O Si O Si Si O Si O O O O Si O Si Si O O O O O O Si O O Hf O O Hf Hf Hf Hf O Hf O O Hf O Hf Hf Hf Hf O Hf O O O Hf O O Hf Hf O O O O O O O O O O O Hf Hf O O O O O Hf O Hf Hf O Hf Hf O O O Hf O O O O O O O Hf O O O O O O O O O Ga Ga O Sn O O Sn O O O Sn O O Ga O Sn O O Ga O", "tags": "0111001110100100101001000110011000001110001100011101000001111011111110112112122221121222211112211221122221221212112122212112111222211211111212111111111111111111111111", "positions_angstrom": [[3.092, 1.121, 7.599], [0.841, 9.0, 12.576], [5.432, 5.768, 9.671], [5.843, 8.564, 10.898], [2.183, 6.984, 5.808], [3.866, 6.94, 7.849], [2.074, 2.068, 9.73], [9.848, 8.57, 9.346], [3.462, 0.936, 11.885], [9.058, 6.115, 8.517], [4.892, 0.431, 12.61], [5.565, 9.463, 7.441], [1.804, 0.98, 8.565], [10.41, 6.148, 10.569], [3.583, 2.873, 5.785], [0.832, 9.074, 6.447], [9.558, 0.883, 9.65], [8.568, 6.41, 7.007], [1.448, 10.15, 9.468], [7.041, 9.083, 8.003], [3.903, 4.361, 8.082], [9.325, 4.782, 12.506], [1.005, 6.893, 8.12], [4.42, 4.039, 6.568], [9.868, 6.897, 6.118], [6.593, 7.283, 11.592], [9.43, 2.328, 16.151], [9.535, 0.22, 5.439], [8.294, 2.97, 8.068], [3.07, 3.584, 11.556], [4.296, 8.056, 10.88], [8.001, 0.454, 5.971], [0.483, 0.132, 6.173], [3.167, 1.306, 5.994], [6.786, 10.088, 5.233], [8.024, 4.979, 6.384], [3.072, 7.093, 11.377], [7.844, 5.197, 10.485], [9.386, 4.9, 10.923], [7.524, 7.674, 7.249], [7.779, 2.079, 5.793], [0.487, 0.898, 7.62], [6.751, 8.846, 9.569], [0.062, 7.924, 13.512], [7.997, 10.326, 7.5], [5.934, 3.531, 6.775], [3.774, 6.914, 6.204], [8.841, 2.37, 9.521], [3.294, 2.197, 10.791], [3.255, 6.176, 12.72], [7.532, 3.424, 6.717], [5.885, 4.716, 12.057], [3.947, 5.738, 8.955], [5.308, 9.598, 5.844], [4.627, 8.132, 5.493], [0.841, 7.464, 6.596], [4.285, 0.281, 5.427], [7.622, 2.162, 10.54], [5.801, 9.976, 11.659], [10.34, 9.787, 11.577], [10.388, 10.006, 9.97], [4.343, 5.45, 5.74], [10.262, 6.985, 9.188], [6.432, 5.793, 10.962], [9.819, 3.542, 10.121], [1.191, 5.426, 14.461], [4.742, 2.314, 10.074], [2.854, 6.067, 10.11], [7.407, 9.906, 17.941], [1.712, 0.873, 5.362], [9.803, 7.761, 14.92], [8.156, 1.328, 16.102], [3.368, 2.917, 21.63], [6.103, 8.053, 18.307], [3.344, 4.827, 16.064], [8.568, 8.164, 23.584], [4.114, 9.814, 15.805], [9.865, 2.912, 23.212], [1.954, 8.165, 22.111], [4.617, 2.913, 23.214], [6.089, 9.913, 21.822], [3.722, 2.828, 16.282], [8.808, 8.997, 15.136], [8.617, 6.412, 21.626], [3.481, 9.863, 19.485], [8.568, 1.166, 23.584], [9.865, 6.412, 23.212], [9.866, 9.912, 23.213], [7.202, 1.163, 22.108], [8.808, 9.907, 19.527], [1.865, 8.136, 11.668], [3.341, 2.83, 19.504], [2.051, 6.816, 17.911], [8.617, 9.912, 21.627], [3.319, 8.166, 23.588], [6.326, 4.693, 18.002], [4.63, 10.125, 13.966], [3.319, 4.67, 23.588], [1.953, 4.666, 22.112], [3.31, 6.567, 19.511], [0.816, 3.068, 13.348], [0.509, 4.663, 23.634], [3.319, 1.166, 23.587], [8.569, 4.664, 23.585], [0.84, 6.415, 21.823], [2.162, 8.214, 20.044], [8.619, 2.913, 21.626], [5.762, 8.162, 23.632], [9.894, 2.562, 17.716], [6.09, 2.912, 21.823], [9.993, 10.024, 17.695], [4.616, 9.912, 23.213], [0.86, 1.085, 18.145], [4.646, 8.239, 19.769], [5.761, 1.163, 23.635], [5.027, 6.207, 18.481], [0.84, 2.913, 21.825], [0.84, 9.915, 21.824], [7.203, 4.663, 22.109], [2.011, 9.816, 18.016], [1.952, 1.164, 22.113], [8.858, 6.312, 19.558], [4.661, 1.157, 19.516], [7.202, 8.164, 22.109], [6.153, 1.157, 18.148], [2.6, 4.675, 19.954], [10.018, 1.115, 19.719], [3.368, 9.914, 21.629], [4.616, 6.412, 23.212], [6.089, 6.412, 21.822], [3.368, 6.416, 21.628], [7.357, 4.728, 19.956], [5.756, 1.766, 12.917], [0.511, 8.163, 23.636], [9.975, 8.004, 19.213], [2.124, 1.164, 19.925], [8.836, 2.934, 19.49], [9.209, 3.694, 15.4], [5.218, 1.458, 16.428], [0.511, 1.162, 23.636], [7.465, 1.041, 19.956], [5.761, 4.662, 23.634], [7.466, 8.2, 19.955], [2.805, 0.837, 15.77], [3.198, 2.841, 14.302], [6.447, 4.938, 16.101], [10.076, 4.482, 14.068], [8.591, 10.125, 16.444], [6.188, 7.972, 16.271], [2.495, 4.392, 13.212], [7.667, 6.474, 17.908], [0.271, 1.443, 15.752], [2.243, 6.448, 15.914], [1.488, 10.109, 13.562], [7.302, 2.87, 18.157], [4.718, 3.435, 18.162], [6.088, 2.901, 11.378], [9.882, 4.661, 19.451], [3.208, 8.117, 15.61], [7.247, 6.539, 15.826], [4.83, 9.731, 17.8], [1.615, 1.429, 14.222], [2.316, 2.522, 17.752], [8.862, 6.428, 14.947], [0.841, 8.315, 17.966], [0.426, 7.637, 16.151]]}, "run_times": ["melt and quench of 2 cells with the learned potential PET-MAD, 64 runs (166 atoms): 2,485 to 5,979 s each on 4 vCPUs (AMD EPYC, Intel Xeon).", "r²SCAN relaxation, 128 runs (166 atoms): 150 to 1,558 s each on 16 vCPUs (AMD EPYC, Intel Xeon).", "HSE06 single point, 4 runs (166 atoms): 434 to 637 s each on 16 vCPUs (AMD EPYC)."]}